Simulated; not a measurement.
{"formula": "ScAuZn4", "space_group": "P6/mmm", "property": "plasma frequency and Fermi velocity", "method": {"name": "r²SCAN", "program": "The DFT code and BoltzTraP2 26.3.1", "known_error": "In our tests on 28 metals, its plasma frequencies missed the measured ones by 13% in the median and were mostly too high, most of all in the magnets Fe and FeSn, at 1.7 and 2.6 times the measured."}, "notes": ["BoltzTraP2 interpolated the bands from 189 irreducible k-points. The sums over the Fermi surface are at 300 K, without spin–orbit coupling. The plasma frequency is Drude's, unscreened. All electrons are taken to have one mean free path λ, which isn't calculated. Correlations that make electrons heavier are left out."], "values": {"plasma_frequency_eV": 4.82, "rms_fermi_velocity_1e5_m_per_s": 7.77, "resistivity_times_mean_free_path_1e-16_ohm_m2": 18.4, "lowest_plasma_frequency_eV": 4.38, "highest_plasma_frequency_eV": 5.59, "resistivity_times_mean_free_path_along_best_axis_1e-16_ohm_m2": 14.7, "resistivity_times_mean_free_path_along_worst_axis_1e-16_ohm_m2": 21.1}, "structure": {"cell": {"a": 4.348, "c": 5.805}, "sites": [["Sc", "1a", 0, 0, 0], ["Au", "1b", 0, 0, 0.5], ["Zn", "4h", "1/3", "2/3", 0.255]], "relaxed_in": "r²SCAN", "starting_structure": "a calculated one from the Alexandria database"}, "ground_state": {"method": "r²SCAN", "program": "dft", "energy_above_hull_meV_per_atom": 40, "magnetic_order": "none"}, "notes_on_the_results": {"notes": ["The plasma frequency is 4.38 eV in the ab plane and 5.59 along c, with a root mean square of 4.82. On their own k-mesh, these sums have 0.23 states per eV and atom at the Fermi level.", "The resistivity times λ is 21.1 × 10⁻¹⁶ Ω m² in the ab plane and 14.7 along c, with a harmonic mean of 18.4."]}, "run_times": {"this_property": ["r²SCAN single point with band energies, 3 runs (6 atoms, 567 k-points): from 9 s (bands at 80 k-points) to 17 s (bands at 320 k-points) on 4 vCPUs (AMD EPYC), summing to 36 s.", "BoltzTraP2, band interpolation and Boltzmann transport, 2 runs (6 atoms, 6 bands): 10 s (80 irreducible k-points) and 10 s (189 irreducible k-points) on 4 vCPUs (AMD EPYC).", "Together these used 3.7 vCPU-minutes."]}}